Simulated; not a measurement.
{"formula": "VAu3Al", "space_group": "P-1", "property": "Mössbauer parameters", "of": {"nucleus": "197Au"}, "method": {"name": "r²SCAN", "program": "dft", "known_error": "Those of linear gold(I) were 11 to 38% too small, and those of square-planar gold(III) up to 1.9 mm/s off, most of all where the measured one is near zero. These runs use the DFT code's usual PAW data, as the ground state did."}, "notes": ["The hyperfine field rests on the calculated magnetic order, leaves out its orbital and dipolar parts, which can be as large, and isn't given as a value. It has hardly been tested at this nucleus, and may be several times off.", "Spin–orbit coupling is left out, which can move the gradients at and beside Au. In our tests it moved some heavy elements' by next to nothing, and Bi's in Bi₂Se₃ by over half.", "The gradients are those of the magnetic state, whose order, uneven filling of the orbitals or slight distortion can give a site a gradient or an asymmetry that the structure's symmetry forbids.", "The line was fitted to shifts from −1.47 to +2.45 mm/s, so one outside that range may be further off.", "The remaining notes are on the crystal's structure and ground state.", "The crystal's structure is within 0.1 Å of space group C2/m.", "r²SCAN can give a metal moments that are too large, or that the real one lacks, and can choose the wrong order."], "structure": {"cell": {"a": 3.154, "b": 7.067, "c": 7.672, "alpha": 103.25, "beta": 101.85, "gamma": 90.09}, "sites": [["V", "2i", 0.0909, 0.045, 0.1788], ["Au", "2i", 0.305, 0.148, 0.6134], ["Au", "2i", 0.3065, 0.6584, 0.6123], ["Au", "2i", 0.4972, 0.7143, 0.9993], ["Al", "2i", 0.1124, 0.5569, 0.2245]], "relaxed_in": "r²SCAN", "starting_structure": "a calculated one from the Alexandria database"}, "values": {"sites": {"Au1": {"isomer_shift_mm_per_s": null, "quadrupole_splitting_mm_per_s": -1.06, "Vzz_1e21_V_per_m2": -9.96, "asymmetry": 0.08, "Vzz_axis": "towards a neighbouring Au", "contact_hyperfine_field_T": null}, "Au2": {"isomer_shift_mm_per_s": null, "quadrupole_splitting_mm_per_s": -1.1, "Vzz_1e21_V_per_m2": -10.0, "asymmetry": 0.44, "Vzz_axis": "along its bonds to Al and Au", "contact_hyperfine_field_T": null}, "Au3": {"isomer_shift_mm_per_s": null, "quadrupole_splitting_mm_per_s": 1.62, "Vzz_1e21_V_per_m2": 15.2, "asymmetry": 0.12, "Vzz_axis": "along a", "contact_hyperfine_field_T": null}}}, "ground_state": {"method": "r²SCAN", "program": "dft", "energy_above_hull_meV_per_atom": 16, "magnetic_order": "antiferromagnetic"}, "notes_on_the_results": {"notes": ["The parameters are for atoms at rest. Velocities are for the γ ray of 77.3 keV. The splitting has the sign of eQVzz, for the ground level's tabulated quadrupole moment Q of +547 mb (Stone, IAEA, INDC(NDS)-0833, 2021). A site's number counts its element's sites in the structure's order.", "At Au1 the isomer shift comes out as +2.57 mm/s.", "At Au1 the calculation gives a contact hyperfine field of size 15.9 T.", "At Au2 the isomer shift comes out as +2.62 mm/s.", "At Au2 the calculation gives a contact hyperfine field of size 7.6 T.", "At Au3 the isomer shift comes out as +3.10 mm/s.", "At Au3 the calculation gives a contact hyperfine field of size 3.0 T.", "By Löwdin's projections in the DFT code, Au1's d orbitals hold 9.66 electrons, and dxy + dx²−y² − (dxz + dyz)/2 − dz² is +0.01, with z along the axis of Vzz; Au2's d orbitals hold 9.65 electrons, and dxy + dx²−y² − (dxz + dyz)/2 − dz² is +0.03, with z along the axis of Vzz; Au3's d orbitals hold 9.60 electrons, and dxy + dx²−y² − (dxz + dyz)/2 − dz² is −0.02, with z along the axis of Vzz. These counts move charge from anions to cations, so they compare only between sites with like neighbours, and to about 0.03 electron. A positive imbalance makes Vzz more positive, but uneven p orbitals, which aren't counted, often outweigh it.", "The isomer shift is against a source in Pt, from the density at the nucleus by a straight line that is fitted to the measured shifts of 12 sites. It misses those by nearly a fifth of their range, so the shift isn't given as a value.", "The remaining notes are on the crystal's structure and ground state.", "The crystal's relaxation began in space group P2_1/m with 10 atoms in the primitive cell, and didn't keep that symmetry."]}, "run_times": {"this_property": ["r²SCAN single point with electric field gradients (20 atoms, 630 k-points, spin-polarised): 6.5 min on 60 vCPUs (Intel Xeon).", "r²SCAN single point with electric field gradients on a coarser k-mesh as a check (20 atoms, 324 k-points, spin-polarised): 5.1 min on 16 vCPUs (Intel Xeon).", "r²SCAN single point (20 atoms, 324 k-points, spin-polarised): 3.1 min on 16 vCPUs (AMD EPYC).", "Together these used 8.7 vCPU-hours."]}}